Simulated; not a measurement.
{"formula": "Nb6Zn7", "space_group": "R-3m", "property": "dilute substitutional solute", "of": {"solute": "Hf"}, "method": {"name": "r²SCAN supercell, relaxed in a fixed cell and corrected for its strain", "program": "dft", "known_error": "In pure non-magnetic metals, plain r²SCAN missed 22 measured heats of solution by 0.13 eV on average and up to 0.5, 32 changes of volume by 0.6 Å³ and up to 3.8, with transition metals' the worst, and 18 bindings with a vacancy by 0.07 eV and up to 0.2, and all three heats at saturation were 0.3 to 0.7 eV too high; no compound was checked."}, "notes": ["One atom of Hf took the place of one of Nb or Zn in a supercell of 52 atoms that repeats every 10.1 Å, and the atoms were relaxed in the fixed cell. Each of five unlike sites was calculated.", "An element's sites are numbered in the order in which the structure lists them."], "structure": {"cell": {"a": 5.049, "c": 27.27}, "sites": [["Nb", "6c", 0, 0, 0.1648], ["Nb", "6c", 0, 0, 0.3508], ["Nb", "6c", 0, 0, 0.4554], ["Zn", "3a", 0, 0, 0], ["Zn", "18h", 0.1641, 0.8359, 0.7419]], "relaxed_in": "r²SCAN", "starting_structure": "a calculated one from the Materials Project"}, "values": {"replaces": "Nb", "site": ["Nb", "6c", 0, 0, 0.1648], "heat_of_solution_from_its_element_eV": -0.36, "chemical_potential_of_the_replaced_atom_for_that_heat_from_its_element_eV": -0.09, "heat_of_solution_at_saturation_eV": -0.16, "change_of_volume_Å3_per_solute_atom": 3.2}, "ground_state": {"method": "r²SCAN", "program": "dft", "energy_above_hull_meV_per_atom": 0, "magnetic_order": "none"}, "notes_on_the_results": {"notes": ["Its heat of solution on Nb1 is −0.36 eV, counted from hcp Hf (space group P6_3/mmc), so dissolving it gives off heat. That is for the growth of the host that favours the solute most, with a chemical potential, counted from the element at 0 K, of −0.09 eV for Nb, in equilibrium with solid NbZn₂ from the Materials Project. The heat would be −0.18 eV on Nb2, 0.14 eV on Nb3, 0.46 eV on Zn1 and 1.09 eV on Zn2, in the growth that favours each. So those differences needn't be site preferences. The Hf prefers the site of Nb1 to that of Zn1 by 0.90 eV where the host is grown poorest in Nb, and the site of Nb1 to that of Zn1 by 0.73 eV where it is poorest in Zn. At saturation the heat on Nb1 is −0.16 eV, with chemical potentials, counted from the elements at 0 K, of −0.12 eV for Hf and 0.00 eV for Nb, in equilibrium with solid Hf₆Zn₇ from OQMD. That heat depends on how stable solid Hf₆Zn₇ really is, for which only a predicted structure was used. With little or no cost even then, it may dissolve far beyond the dilute limit, or form a compound that isn't listed.", "With the Hf on Nb1, relaxing moves the nearest atoms: 6 Zn by 0.03 Å outwards; 9 Nb by 0.01 Å outwards on average. The Hf stays on the site, and as nearest neighbours has 6 Zn at 2.90 to 2.93 Å and 9 Nb at 2.94 to 3.18 Å. By the cell's stress and the host's bulk modulus, each atom of Hf would swell the crystal by 3.2 Å³, or 21% of a mean atom's volume. This state has no moments, and no run started with one on the solute.", "On Nb2 the Hf would change the volume by +3.7 Å³, and has 4 Nb at 2.91 to 3.11 Å and 12 Zn at 2.91 to 2.99 Å. On Nb3 it would change the volume by +3.5 Å³, and has 2 Nb at 2.51 to 2.90 Å and 6 Zn at 2.84 Å. On Zn1 it would change the volume by +9.6 Å³, and has 6 Zn at 2.65 Å and 6 Nb at 2.98 Å. On Zn2 it would change the volume by +10.0 Å³, and has 5 Zn at 2.59 to 2.64 Å and 7 Nb at 2.88 to 2.98 Å.", "No site between the atoms was calculated. Each cell was relaxed again after the Hf had been pushed 0.3 Å off its place, so that no symmetry could hold it. That gained no more than 0.02 eV. A lower form may still have been missed. Zero-point motion and the entropy of vibrations are left out."]}, "run_times": {"this_property": ["Choice of a supercell: 2 s on 16 vCPUs (AMD EPYC).", "r²SCAN single point, 13 runs: from 12 s (13 atoms, 864 k-points) to 2.6 min (52 atoms, 6×6×6 k-mesh) on 16 vCPUs (AMD EPYC), summing to 12 min.", "r²SCAN relaxation in a fixed cell, 15 runs (52 atoms, 25 k-points): from 17 s (4 steps) to 1.7 min (6 steps) on 16 vCPUs (AMD EPYC), summing to 11 min.", "Together these used 6.2 vCPU-hours.", "Its runs, timed or not, include those on the perfect crystal, but not any shared ones behind its elements' energies and its competing phases."]}}